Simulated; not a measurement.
{"formula": "RbKNaF4", "space_group": "Cmc2_1", "property": "magnetic ground state among collinear orders", "method": {"name": "r²SCAN", "program": "dft", "known_error": "On insulators without a U in our tests, it told rightly whether a magnet has a net moment or is an antiferromagnet in 124 of 135, missed measured ordered moments by 0.4 μB on average, and gave an order to 9 of 22 that really have none. Its competing phases and elements may have used any of our builds. Put on one zero, their energies agreed within 0.13 meV per atom in nine of ten, but about one magnetic run in fifty ended in another state."}, "notes": ["The moments are spins alone, and a site's is that within a sphere whose radius is about 0.4 of its atom's shortest bond.", "A label such as F1 counts that element's sites, in the structure's order.", "Where the moments lie on non-metals, the gap in r²SCAN can be far narrower than a hybrid functional's."], "caution": "Some of these results are doubtful; see the notes after them.", "structure": {"cell": {"a": 5.564, "b": 14.031, "c": 6.468}, "sites": [["Rb", "4a", 0, 0.0988, 0], ["K", "4a", 0, 0.4111, 0.0002], ["Na", "4a", 0, 0.2518, 0.4689], ["F", "4a", 0, 0.0926, 0.4512], ["F", "4a", 0, 0.4095, 0.403], ["F", "8b", 0.1788, 0.2659, 0.7719]], "relaxed_in": "r²SCAN", "starting_structure": "a calculated one from the Alexandria database"}, "values": {"magnetic_order": "antiferromagnetic", "kind_of_order_is_decided_in_this_method": false, "net_moment_μB_per_formula_unit": 0.0, "site_moments_μB": {"F1": [0.06, -0.06], "F3": [0.45, -0.45]}, "list_of_orders": [{"order": "parallel spins (0.3 μB on F)", "energy_meV_per_magnetic_atom": 0}, {"order": "parallel spins (0.3 μB on F) with other moments on F", "energy_meV_per_magnetic_atom": 1.4}, {"order": "spins opposed in none of the F3–F3 pairs at 3.23 Å and all at 7.02 Å (0.3 μB on F)", "energy_meV_per_magnetic_atom": 2.3}, {"order": "the ground state's order (spins opposed in all of the F3–F3 pairs at 3.23 Å and none at 7.02 Å)", "energy_meV_per_magnetic_atom": 2.6}]}, "ground_state": {"method": "r²SCAN", "program": "dft", "energy_above_hull_meV_per_atom": 77}, "notes_on_the_results": {"notes": ["By their coarse meshes of k-points, the list's energies can be several meV off.", "The crystal's relaxation moved far from the starting structure.", "The crystal's relaxation began in space group Cmcm with 14 atoms in the primitive cell, and didn't keep that symmetry.", "The magnetic order is undecided, since a start with parallel spins from this structure ends lower. The values are for the lowest order that the search found. Spins are parallel out to 1.99 Å, and opposed in all of the F3–F3 pairs at 3.36 Å and in none at 3.57 Å. The spins form alternating (001) layers, 3.2 Å apart.", "This is the lowest state, but for one that is told of below, found from 60 collinear starts. The list's distances and energies, per magnetic atom, are from rougher runs with fewer k-points, on one structure from earlier in the search, far from the final one. With the two compared states relaxed and with the full k-points, this state lies 94 meV per magnetic atom below parallel spins. The list leaves out further states, from +7.5 up. The atoms that count as magnetic here are half of the F.", "This order ends lower than in the list, after a relaxation that shifts atoms by up to 0.53 Å.", "A start with parallel spins that is relaxed from this order's structure ends 0.1 meV per magnetic atom below it, whether or not its spins stayed parallel, which leaves the order in doubt. So the larger difference holds a change of structure, and isn't only a coupling of the spins."]}}